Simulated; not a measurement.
{"formula": "Sr2FeMoO6", "space_group": "I4/m", "property": "phonon spectrum", "method": {"name": "harmonic phonons by finite displacements in r²SCAN+U", "program": "Our DFT code for the forces and phonopy 4.13 for the interpolation, with our own scripts for the force constants and sums", "known_error": "In our tests of r²SCAN, 11 of 136 crystals with a measured structure had an imaginary mode, and in 7 crystals whose lowest mode was at 20i to 73i cm⁻¹, VASP's lay within 9 cm⁻¹ of it."}, "notes": ["Those differ slightly, which adds to the error of any difference between the runs, and can by itself fail a check.", "The force constants are from frozen waves at 6 distinct wavevectors, on a superlattice that is at least 11 Å across.", "In its magnetic state the force constants repeat in a cell 2 times the primitive one, in which modes are counted.", "The modes are counted in a larger cell than the crystal's primitive one, and each wave holds several of the crystal's own. So Γ, the zone's boundary and a wave that doubles the cell are here the larger cell's, and no frequency counts as the crystal's value at one of those.", "A negative frequency is an imaginary one.", "Wavevectors q are in the reciprocal axes of the conventional cell.", "The remaining notes are on the crystal's structure and ground state.", "The gap in r²SCAN+U may be too narrow, but a U on Mo or W can also open a gap in a crystal that is really a metal.", "r²SCAN+U can choose the wrong magnetic order, or give one to a crystal that really has none."], "caution": "Some of these results are doubtful; see the notes after them.", "values": {"has_imaginary_modes": null, "most_imaginary_frequency_cm-1": null, "most_imaginary_at": null, "highest_frequency_cm-1": null, "dispersion_in_the_larger_cell_cm-1": null, "density_of_states": null, "mean_frequency_cm-1": null, "zero_point_energy_meV_per_atom": null, "vibrational_entropy_J_per_K_mol_atoms": null, "isochoric_heat_capacity_J_per_K_mol_atoms": null}, "structure": {"cell": {"a": 5.608, "c": 7.861}, "sites": [["Sr", "4d", 0, 0.5, 0.25], ["Fe", "2a", 0, 0, 0], ["Mo", "2b", 0, 0, 0.5], ["O", "4e", 0, 0, 0.2583], ["O", "8h", 0.2147, 0.2866, 0]], "relaxed_in": "r²SCAN+U (U = 2.5 eV on Fe and 2.7 eV on Mo)", "starting_structure": "a calculated one from the Materials Project"}, "ground_state": {"method": "r²SCAN+U", "program": "our DFT code", "energy_above_hull_meV_per_atom": 10, "magnetic_order": "antiferromagnetic", "kind_of_order_is_decided_in_this_method": false}, "notes_on_the_results": {"notes": ["No Born charges could be had, so the LO–TO splitting is left out near Γ, and the top of each band of modes may be too low. So may the highest frequency, and any gap between the bands may be too wide or not be real.", "There are imaginary modes at 6 of the 6 wavevectors that were calculated. The lowest calculated mode is 532i cm⁻¹ at q = (1/2, 1/2, 0). It has 99% of its kinetic energy on O. O moves furthest. So the crystal, as calculated, would distort at 0 K. But the noise in the force constants is put at 2.39 eV/Å², far above the usual. With a Hubbard U that can mean that the slightest shifts rearrange the electrons, so that the forces aren't proportional to them. The size of that frequency then means little.", "At Γ the optical modes are at 515i (×2), 410i (×2), 90 (×2), 95, 104 (×2), 125, 130 (×2), 138 (×2), 140 (×2), 145, 152, 154, 158, 166 (×2), 182, 200 (×2), 214, 226 (×2), 249, 251, 268 (×2), 282, 285 (×2), 288 (×2), 330 (×2), 343, 384, 384 (×2), 392, 418, 449, 531 (×2), 535, 536, 549 (×2), 605, 609, 688, 783 and 801 cm⁻¹.", "On the zone's boundary, where a wave doubles the cell, the lowest mode at each point is 532i cm⁻¹ at q = (1/2, 1/2, 0), 488i cm⁻¹ at q = (0, 0, 1/2), 449i cm⁻¹ at q = (1/2, 1/2, 1/2), 299i cm⁻¹ at q = (1/2, 0, 1/2) and 290i cm⁻¹ at q = (1/2, 0, 0).", "The sums over the modes don't count as values, since they need every mode to be real. With every imaginary mode, which is 7.3% of all, taken as a real one of the same size, the sums over the zone give a mean frequency of 300 cm⁻¹, a zero-point energy of 55.8 meV per atom, and at 298 K an entropy of 23.3 and a heat capacity of 20.4 J/(K·mol of atoms).", "With a Hubbard U, so large an imaginary mode, beside unusually noisy force constants, may mean that the electrons' calculated state is itself unstable, or nearly so, to an order of charges or orbitals that its cell or symmetry leaves out. It then doesn't show that the real crystal distorts. So none of its frequencies counts as a value.", "The forces are those of its calculated antiferromagnetic order at 0 K.", "The dispersion's lines are in the reciprocal axes of the conventional cell, and run from Γ up to the wave that doubles the cell in which modes are counted, so each point also has the modes that are folded onto it. A point with * is interpolated, which is least sure for the lowest branches, and can make a real mode imaginary. Without the LO–TO splitting, its longitudinal modes may be too low at ζ = 0, and any interpolated point is less sure.", "The remaining notes are on the crystal's structure and ground state.", "The crystal lies 10 meV per atom above another structure of this formula, one from our own calculations in space group P2_1/c.", "The magnetic order is undecided, since the lowest states are too close to rank with confidence."]}, "run_times": {"this_property": ["Our DFT code, r²SCAN+U single point, 70 runs (spin-polarised): from 45 s (40 atoms, 128 k-points) to 44 min (80 atoms, 64 k-points) on 16 vCPUs, summing to 19 h.", "Our DFT code, r²SCAN+U single point, with its SCF unconverged, 6 runs (40 atoms, 128 k-points, spin-polarised): 20 to 60 min each on 16 vCPUs (AMD EPYC), summing to 3.5 h.", "Our DFT code, r²SCAN+U single point, with its SCF unconverged, 2 runs (80 atoms, 64 k-points, spin-polarised): 34 to 67 min each on 32 vCPUs (AMD EPYC).", "Our DFT code, r²SCAN+U single point, 4 runs (spin-polarised): from 17 min (40 atoms, 128 k-points) to 93 min (80 atoms, 64 k-points) on 32 vCPUs, summing to 2.8 h.", "Our DFT code, PBEsol+U single point, 2 runs (40 atoms, 16 k-points, spin-polarised): 29 to 55 s each on 4 vCPUs (AMD EPYC).", "Our DFT code, PBEsol+U single point (40 atoms, 16 k-points, spin-polarised): 30 s on 16 vCPUs (Intel Xeon).", "Our DFT code, PBEsol+U search for the lowest filling of the orbitals (40 atoms, 9 k-points, spin-polarised, light settings): 8.6 min on 4 vCPUs (AMD EPYC).", "Our DFT code, PBEsol+U search for the lowest filling of the orbitals (40 atoms, 9 k-points, spin-polarised, light settings): 10 min on 16 vCPUs (AMD EPYC).", "Our DFT code, PBEsol+U relaxation, 4 runs (40 atoms, spin-polarised): from 1.9 min (36 k-points, 11 steps) to 4.2 min (100 k-points, 10 steps) on 16 vCPUs (AMD EPYC), summing to 12 min.", "Our DFT code, PBEsol+U single point, 2 runs (40 atoms, 16 k-points, spin-polarised): 53 s to 2.8 min each on 16 vCPUs (AMD EPYC).", "Our DFT code, PBEsol+U single point with band energies, 3 runs (40 atoms, 196 k-points, spin-polarised): from 1.8 min (bands at 30 k-points) to 5.5 min (bands at 266 k-points) on 16 vCPUs (AMD EPYC), summing to 9.3 min.", "phonopy, phonon spectrum and thermal properties from given force constants (20 atoms): 2 s on 4 vCPUs (AMD EPYC).", "phonopy, phonon density of states from given force constants (20 atoms): 1 s on 4 vCPUs (AMD EPYC).", "phonopy, phonon dispersion from given force constants (20 atoms): 2 s on 4 vCPUs (AMD EPYC).", "Together these used 508 vCPU-hours."]}}